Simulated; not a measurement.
{"formula": "TiTe2", "space_group": "P-3m1", "property": "dilute substitutional solute", "of": {"solute": "Al"}, "method": {"name": "r²SCAN+rVV10 supercell, relaxed in a fixed cell and corrected for its strain", "program": "dft", "known_error": "In pure non-magnetic metals, plain r²SCAN missed 22 measured heats of solution by 0.13 eV on average and up to 0.5, 32 changes of volume by 0.6 Å³ and up to 3.8, with transition metals' the worst, and 18 bindings with a vacancy by 0.07 eV and up to 0.2, and all three heats at saturation were 0.3 to 0.7 eV too high; no compound was checked."}, "notes": ["One atom of Al took the place of one of Ti or Te in a supercell of 54 atoms that repeats every 11.3 Å, and the atoms were relaxed in the fixed cell. Each of two unlike sites was calculated.", "The values leave out spin–orbit coupling."], "caution": "Some of these results are doubtful; see the notes after them.", "values": {"replaces": "Ti", "heat_of_solution_from_its_element_eV": -0.71, "chemical_potential_of_the_replaced_atom_for_that_heat_from_its_element_eV": -2.49, "heat_of_solution_at_saturation_eV": 0.62, "change_of_volume_Å3_per_solute_atom": 5.6}, "structure": {"cell": {"a": 3.78, "c": 6.622}, "sites": [["Ti", "1a", 0, 0, 0], ["Te", "2d", "1/3", "2/3", 0.2565]], "relaxed_in": "r²SCAN+rVV10", "starting_structure": "a measured one from the Crystallography Open Database"}, "ground_state": {"method": "r²SCAN+rVV10", "program": "dft", "energy_above_hull_meV_per_atom": 0, "magnetic_order": "none"}, "notes_on_the_results": {"notes": ["Its heat of solution on Ti is −0.71 eV, counted from fcc Al (space group Fm-3m), so dissolving it gives off heat. That is for the growth of the host that favours the solute most, with a chemical potential, counted from the element at 0 K, of −2.49 eV for Ti, in equilibrium with elemental Te. The heat would be 1.92 eV on Te, in the growth that favours each. So those differences needn't be site preferences. The Al prefers the site of Ti to that of Te by 3.23 eV where the host is grown poorest in Ti, and the site of Ti to that of Te by 1.43 eV where it is poorest in Te. At saturation the heat on Ti is 0.62 eV, with chemical potentials, counted from the elements at 0 K, of −1.27 eV for Al and −2.44 eV for Ti, in equilibrium with solid Al₂Te₃ from the Materials Project and solid Al₂Te₅ from the Materials Project. The higher the heat at saturation, the less dissolves.", "With the Al on Ti, relaxing moves the nearest atoms: 6 Te by under 0.01 Å. The Al stays on the site, and as nearest neighbours has 6 Te at 2.77 Å. By the cell's stress and the host's bulk modulus, each atom of Al would swell the crystal by 5.6 Å³, or 21% of a mean atom's volume. This state has no moments, and no run started with one on the solute.", "With the Al on Te, a check fails. It changes the moments of atoms over 5.4 Å away by up to 0.3 μB, so the supercell has left the crystal's magnetic state. That bears only on a much dearer site's figure.", "No site between the atoms was calculated. Each cell was relaxed again after the Al had been pushed 0.3 Å off its place, so that no symmetry could hold it. That relaxation gained 0.08 eV for the lone Al on Te, but a later run or check failed there, so the results above leave that out. A lower form may still have been missed. Zero-point motion and the entropy of vibrations are left out.", "The remaining notes are on the crystal's structure and ground state.", "Only estimates put some other structures of this formula higher, so one may still be lower. They rest on stored DFT results in the DFT code's r²SCAN, shifted by a fit to the scale of the DFT code's r²SCAN+rVV10. Only the shift depends on structures that a learned potential relaxed."]}, "run_times": {"this_property": ["Choice of a supercell: 4 s on 16 vCPUs (Intel Xeon).", "r²SCAN+rVV10 single point, 3 runs (3 atoms, 2,250 k-points): 8 to 17 s each on 4 vCPUs (AMD EPYC), summing to 40 s.", "r²SCAN+rVV10 single point, 5 runs (54 atoms): from 58 s (18 k-points, spin-polarised) to 5.1 min (5×5×5 k-mesh, spin-polarised) on 16 vCPUs (AMD EPYC), summing to 11 min.", "r²SCAN+rVV10 single point (54 atoms, 5×5×5 k-mesh, spin-polarised): 6.4 min on 32 vCPUs (AMD EPYC).", "r²SCAN+rVV10 relaxation in a fixed cell, 8 runs (54 atoms, 18 k-points): from 44 s (5 steps) to 5.2 min (spin-polarised, 8 steps) on 16 vCPUs (AMD EPYC), summing to 16 min.", "Together these used 11 vCPU-hours.", "Its runs, timed or not, include those on the perfect crystal, but not any shared ones behind its elements' energies and its competing phases."]}}